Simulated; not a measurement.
{"formula": "CaPd4Ga2Al", "space_group": "R-3m", "property": "optical response and colour of a metal", "method": {"name": "r²SCAN", "program": "dft", "known_error": "In our tests on 21 metals, its reflectance near 633 nm missed the measured one by 4 percentage points in the median, but by 19 to 28 in copper, TiN and AuAl₂, and in an earlier test by 38 in VN."}, "notes": ["The spectrum is that of independent particles, without local fields or spin–orbit coupling. The free electrons' damping isn't calculated, but taken as 0.1 eV. The transitions between bands are smeared by 0.1 eV, and their lifetimes, which would smooth peaks and dips, are left out.", "A reflectance is a flat surface's at normal incidence, and the colour is that of its mirror reflection in daylight. They and ε are means over polarisations. The film is free-standing and has that mean ε, and the sunlight is AM1.5G. The sphere is far smaller than the wavelength, and a value for a range is a mean over photon energy.", "The lowest plasmon is taken as the first energy at which ε₁ rises through zero with an ε₂ under 2, or under 5 if that zero is sharp. The strongest peak of energy loss can lie far higher. Over 8 eV ε₁ often grazes zero, so the plasmon can be many eV wide, and another zero could have counted. Its energy hasn't been tested against measurement."], "values": {"unscreened_plasma_energy_of_free_electrons_eV": 6.01, "least_unscreened_plasma_energy_over_polarisations_eV": 4.95, "polarisation_of_plasmon_and_onset": "across c", "lowest_plasmon_eV": 12.64, "interband_onset_eV": null, "reflectance_percent": {"450 nm": 45, "550 nm": 64, "633 nm": 70, "650 nm": 71}, "permittivity_at_633_nm": {"ε1": -8.5, "ε2": 10}, "interband_ε2": {"0.5 eV": 75, "0.75 eV": 29, "1 eV": 16, "1.25 eV": 13, "1.5 eV": 10, "2 eV": 9.8, "3 eV": 5.5, "5 eV": 5.5}, "plasmonic_quality_−ε1/ε2_at_633_nm": 0.81, "colour_CIELAB": {"L*": 84, "a*": -1, "b*": 17, "C*": 17}, "sunlight_absorbed_by_an_opaque_piece_percent": 30, "daylight_through_a_10_nm_film_percent": 42, "width_of_hyperbolic_range_eV": 0.0, "absorption_of_a_small_sphere_in_water_um2_per_um3": {"400 to 700 nm": 34, "700 to 1350 nm": 4.3}, "mean_interband_ε2_from_800_to_2500_nm": 23}, "structure": {"cell": {"a": 4.314, "c": 25.177}, "sites": [["Ca", "3a", 0, 0, 0], ["Pd", "6c", 0, 0, 0.1339], ["Pd", "6c", 0, 0, 0.4041], ["Ga", "6c", 0, 0, 0.2438], ["Al", "3b", 0, 0, 0.5]], "relaxed_in": "r²SCAN", "starting_structure": "a calculated one from the Alexandria database"}, "ground_state": {"method": "r²SCAN", "program": "dft", "energy_above_hull_meV_per_atom": 102, "magnetic_order": "none"}, "notes_on_the_results": {"notes": ["The free electrons' plasma energy is 6.01 eV (6.5 across c and 4.9 along c). The plasmon is given for light polarised across c, where the crystal conducts best. That polarisation's ε₁ first rises through zero at 2.97 eV, but with an ε₂ of 4.6 that is too damped to count as a plasmon. With such a loss a zero counts only if its width is under a fifth of its energy, and this one's width is 1.40 eV. The lowest zero that is sharp, or has little loss, is the plasmon at 12.64 eV.", "Up to 8 eV, the mean ε₂ of the transitions between bands has a local peak of 7.5 at 4.2 eV. For light polarised across c, the ε₂ of the transitions between bands is already over 1 at 0.3 eV, the lowest energy that is looked at, so no onset is given. A clear window, in which it stays under 1 just above the plasmon, is looked for only where the plasmon lies under 5 eV.", "At 633 nm, by axis, ε is −11 + 6.0i across c and −4.4 + 19i along c. Depending on the polarisation, it reflects 76% across c and 58% along c, a contrast of 18 points.", "Between 0.5 and 5 eV, a small sphere of it in water absorbs with its most prominent peak at 2.72 eV, where its cross-section for each volume is 49 μm² per μm³ and ε is −2.1 + 4.5i for the polarisation that absorbs most. By 5 eV that cross-section has risen further, to 70. The sphere's plasmon needs ε₁ near −3.5 and a small ε₂.", "From 4.27 eV to 6.46 eV, ε₁ is negative for one polarisation and positive for another, and that is the widest of several such stretches. But to count as hyperbolic it has to be larger in size than ε₂ in both, and no such range is 0.05 eV wide. Within that stretch it comes nearest at 4.62 eV, where ε is −1.3 + 6.2i across c and 0.94 + 4.4i along c."]}, "run_times": {"this_property": ["r²SCAN single point with independent-particle optics (8 atoms, 500 k-points, 123 bands, k·p interpolation between the k-points): 78 s on 4 vCPUs (Intel Xeon)."]}}